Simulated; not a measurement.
{"formula": "AmCl3·6H2O", "space_group": "P2/c", "property": "electric field gradients and quadrupole couplings", "method": {"name": "r²SCAN+rVV10", "program": "dft", "known_error": "In our tests on 74 crystals, none a known magnet or with a U, 83 quadrupole couplings lay typically 10% from the measured ones, but small ones can be far off, and in four salts with nearly degenerate d orbitals Fe's Mössbauer splittings were mostly 1.6 to 3 times too large."}, "notes": ["The gradients are for atoms at rest. Vzz is the tensor's principal value of largest size. A coupling is the size of eQVzz/h, for the isotope's tabulated quadrupole moment Q (Stone, IAEA, INDC(NDS)-0833, 2021). A site's number counts its element's sites in the structure's order.", "Spin–orbit coupling is left out, which can move the gradients at and beside Am. In our tests it moved some heavy elements' by next to nothing, and Bi's in Bi₂Se₃ by over half.", "The gradients are those of the magnetic state, whose order, uneven filling of the orbitals or slight distortion can give a site a gradient or an asymmetry that the structure's symmetry forbids. Where it makes a site's atoms differ, the largest is given. An NQR line leaves out the hyperfine field of that order, which would split it.", "Our tests had no ²H. Where water or a CH₃, NH₃ or NH₄ group turns, a measured coupling is an average, and can be far smaller.", "The remaining notes are on the crystal's structure and ground state.", "Nearly all the compounds of Am from which the hull is built are copies of like elements' compounds, so a missing competing phase is likelier than usual.", "A partly filled 5f shell has several states in r²SCAN, and a calculation can end in one that is up to 0.1 eV per atom above the lowest, with another gap and another ranking of the magnetic orders. In our tests against measurement, r²SCAN bound trivalent americium too weakly, by about 0.8 eV for each Am atom, and tetravalent by 0.4. So it can make americium divalent where it really isn't.", "The ground state's moments on americium are the spins alone, without the orbital moments that spin–orbit coupling brings. In trivalent americium, the usual kind, the orbital moment cancels the spin, so americium may really have no moment.", "r²SCAN puts the filled 5f levels of americium too high and the empty ones too low, so the real gap may be much wider than r²SCAN's, as it was by 1.5 to 2 eV in our tests of three dioxides.", "The ground state's two gaps alone don't show whether spin–orbit coupling has inverted the bands.", "With spin–orbit coupling a gap in r²SCAN+rVV10 is usually too narrow, unless the bands are inverted, so it needn't be nearer the real one than the gap without.", "r²SCAN+rVV10 can choose the wrong magnetic order, or give one to a crystal that really has none."], "caution": "Some of these results are doubtful; see the notes after them.", "structure": {"cell": {"a": 7.969, "b": 6.422, "c": 12.052, "beta": 127.75}, "sites": [["Am", "2e", 0, 0.1463, 0.25], ["O", "4g", 0.0567, 0.4207, 0.1371], ["O", "4g", 0.2657, 0.0372, 0.2187], ["O", "4g", 0.3327, 0.3145, 0.4385], ["H", "4g", 0.0289, 0.4522, 0.893], ["H", "4g", 0.1996, 0.467, 0.1754], ["H", "4g", 0.2535, 0.0843, 0.1366], ["H", "4g", 0.3308, 0.1001, 0.7406], ["H", "4g", 0.3718, 0.3519, 0.5301], ["H", "4g", 0.4643, 0.2632, 0.4585], ["Cl", "2f", 0.5, 0.6118, 0.25], ["Cl", "4g", 0.2153, 0.173, 0.9504]], "relaxed_in": "r²SCAN+rVV10", "starting_structure": "a guess, made by putting other elements into another crystal's structure, with its cell estimated from like compounds, by learned potentials and a fit to DFT's volumes"}, "values": {"sites": {"Am": {"Vzz_1e21_V_per_m2": null}, "O1": {"Vzz_1e21_V_per_m2": -14.3, "asymmetry": 0.69, "isotope": "17O", "quadrupole_coupling_size_MHz": 8.84, "highest_NQR_line_MHz": 2.46}, "O2": {"Vzz_1e21_V_per_m2": -14.3, "asymmetry": 0.72, "isotope": "17O", "quadrupole_coupling_size_MHz": 8.87, "highest_NQR_line_MHz": 2.46}, "O3": {"Vzz_1e21_V_per_m2": -14.5, "asymmetry": 0.69, "isotope": "17O", "quadrupole_coupling_size_MHz": 8.99, "highest_NQR_line_MHz": 2.51}, "H1": {"Vzz_1e21_V_per_m2": 3.55, "asymmetry": 0.14, "isotope": "2H", "quadrupole_coupling_size_MHz": 0.245, "highest_NQR_line_MHz": 0.192}, "H2": {"Vzz_1e21_V_per_m2": 3.65, "asymmetry": 0.13, "isotope": "2H", "quadrupole_coupling_size_MHz": 0.252, "highest_NQR_line_MHz": 0.198}, "H3": {"Vzz_1e21_V_per_m2": 3.54, "asymmetry": 0.14, "isotope": "2H", "quadrupole_coupling_size_MHz": 0.245, "highest_NQR_line_MHz": 0.192}, "H4": {"Vzz_1e21_V_per_m2": 3.79, "asymmetry": 0.12, "isotope": "2H", "quadrupole_coupling_size_MHz": 0.262, "highest_NQR_line_MHz": 0.204}, "H5": {"Vzz_1e21_V_per_m2": 3.7, "asymmetry": 0.13, "isotope": "2H", "quadrupole_coupling_size_MHz": 0.256, "highest_NQR_line_MHz": 0.2}, "H6": {"Vzz_1e21_V_per_m2": 3.62, "asymmetry": 0.13, "isotope": "2H", "quadrupole_coupling_size_MHz": 0.25, "highest_NQR_line_MHz": 0.195}, "Cl1": {"Vzz_1e21_V_per_m2": -1.07, "asymmetry": 0.99, "isotope": "35Cl", "quadrupole_coupling_size_MHz": 2.11, "highest_NQR_line_MHz": 1.22}, "Cl2": {"Vzz_1e21_V_per_m2": 2.11, "asymmetry": 0.16, "Vzz_axis": "at 63° to the line to its nearest atom, an H", "isotope": "35Cl", "quadrupole_coupling_size_MHz": 4.17, "highest_NQR_line_MHz": 2.09}}}, "ground_state": {"method": "r²SCAN+rVV10", "program": "dft", "energy_above_hull_meV_per_atom": 0, "magnetic_order": "ferromagnetic", "kind_of_order_is_decided_in_this_method": false}, "notes_on_the_results": {"notes": ["In 10²¹ V/m², Vzz comes out as −19.4 (asymmetry 0.96) at Am. That isn't given as a value, since the f shell may be partly filled, and this calculation can't be relied on for which of its orbitals are filled.", "By Löwdin's projections, Cl1's p orbital along the axis of Vzz holds 1.89 electrons, and the two across it 1.86 each on average; Cl2's p orbital along the axis of Vzz holds 1.82 electrons, and the two across it 1.86 each on average. These counts move charge from anions to cations, so they compare only between sites with like neighbours, and to about 0.03 electron. In our tests an imbalance of under 0.2 electron followed the gradient poorly.", "Where the asymmetry is near 1, Vzz's sign and axis say little.", "The remaining notes are on the crystal's structure and ground state.", "The magnetic order is undecided, since the lowest states are too close to rank with confidence."]}, "run_times": {"this_property": ["r²SCAN+rVV10 single point with electric field gradients (44 atoms, 80 k-points, spin-polarised): 77 s on 16 vCPUs (Intel Xeon).", "r²SCAN+rVV10 single point (44 atoms, 80 k-points, spin-polarised): 2.3 min on 16 vCPUs (Intel Xeon).", "Together these used 58 vCPU-minutes."]}}